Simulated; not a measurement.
{"formula": "Y3CAs", "space_group": "Cmcm", "property": "magnetic ground state among collinear orders", "method": {"name": "r²SCAN", "program": "dft", "known_error": "On metals with no moment on V to Ni or in an f shell in our tests, it told rightly whether a magnet has a net moment or is an antiferromagnet in 4 of 7, gave moments to 7 of 18 that have no magnetic order, and made weak magnets' moments several times too large. Its competing phases and elements may have used any of our builds. Put on one zero, their energies agreed within 0.13 meV per atom in nine of ten, but about one magnetic run in fifty ended in another state."}, "notes": ["The moments are spins alone, and a site's is that within a sphere whose radius is about 0.4 of its atom's shortest bond.", "A label such as Y1 counts that element's sites, in the structure's order.", "r²SCAN can give a metal moments that are too large, or that the real one lacks, and can choose the wrong order."], "caution": "Some of these results are doubtful; see the notes after them.", "structure": {"cell": {"a": 3.815, "b": 12.202, "c": 9.397}, "sites": [["Y", "4c", 0, 0.0649, 0.25], ["Y", "8f", 0, 0.3722, 0.0576], ["C", "4a", 0, 0, 0], ["As", "4c", 0, 0.7464, 0.25]], "relaxed_in": "r²SCAN", "starting_structure": "a calculated one from the Open Quantum Materials Database"}, "values": {"magnetic_order": "antiferromagnetic", "kind_of_order_is_decided_in_this_method": true, "net_moment_μB_per_formula_unit": 0.0, "site_moments_μB": {"Y1": [0.04, -0.04], "Y2": [0.11, -0.11]}, "list_of_orders": [{"order": "the ground state's order (spins opposed in all of the Y2–Y2 pairs at 3.30 Å)", "energy_meV_per_magnetic_atom": -8.5}, {"order": "parallel spins", "energy_meV_per_magnetic_atom": 0}, {"order": "no moments", "energy_meV_per_magnetic_atom": 55}]}, "ground_state": {"method": "r²SCAN", "program": "dft", "energy_above_hull_meV_per_atom": 30}, "notes_on_the_results": {"notes": ["By their coarse meshes of k-points, the list's energies can be several meV off.", "Spins are opposed in all of the Y2–Y2 pairs at 3.30 Å and in none at 3.62 Å. The spins form (010) layers 3.1 Å apart, two up and two down.", "This is the lowest state found from 14 collinear starts. The list's distances and energies, per magnetic atom, are from rougher runs with fewer k-points, on the structure relaxed from parallel spins. With the two compared states relaxed and with the full k-points, this state lies 14.6 meV per magnetic atom below parallel spins. Most of the moment lies outside the spheres of the atoms that count as magnetic, so these energies aren't couplings between those atoms' spins. The atoms that count as magnetic here are 2/3 of the Y."]}}